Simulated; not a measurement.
{"formula": "Mg2(SeO3)F2", "space_group": "Pnma", "property": "electronic permittivity and Born charges", "method": {"name": "HSE06 perturbation theory, with the ions held, on the structure from r²SCAN", "program": "dft", "known_error": "In our tests of HSE06 on 19 crystals without moments, the electronic permittivity was typically 2% from the measured one, and at worst 35% too low."}, "notes": ["The indices and the reflectance, at normal incidence, hold well below the gap and above the vibrations, and the polarisability is by Clausius and Mossotti's relation. A single permittivity is a mean over directions, and the single index and the reflectance follow from the mean electronic permittivity. The principal indices are listed lowest first, and the birefringence is their spread.", "Tensors have x along a and y in the plane of a and b, and a Born tensor is that of the atom at its site's listed position, with a row for each direction of the field. An element's sites are numbered in the structure's order.", "The structure's stability wasn't tested in HSE06.", "The remaining notes are on the crystal's structure and ground state.", "The gap in r²SCAN is typically 20 to 30% too narrow, by our tests."], "structure": {"cell": {"a": 7.156, "b": 10.107, "c": 5.193}, "sites": [["Mg", "8d", 0.0938, 0.0629, 0.2469], ["Se", "4c", 0.3193, 0.25, 0.8477], ["O", "4c", 0.163, 0.25, 0.1027], ["O", "8d", 0.0407, 0.621, 0.4273], ["F", "8d", 0.159, 0.5417, 0.9251]], "relaxed_in": "r²SCAN", "starting_structure": "a guess, made by putting other elements into another crystal's structure, and relaxing or resizing it with learned potentials"}, "values": {"electronic_permittivity": 2.62, "refractive_index": 1.62, "principal_refractive_indices": [1.564, 1.642, 1.649], "birefringence": 0.085, "reflectance_below_the_gap": 0.056, "electronic_polarisability_Å3_per_formula_unit": 7.86, "electronic_permittivity_tensor": [[2.7, 0, 0], [0, 2.72, 0], [0, 0, 2.44]], "born_charges_e": [{"site": "Mg", "mean": 2.18, "tensor": [[2.08, 0.21, -0.16], [0, 2.33, 0.03], [-0.03, -0.22, 2.13]]}, {"site": "Se", "mean": 2.62, "tensor": [[3.01, 0, -0.28], [0, 2.87, 0], [-0.24, 0, 1.98]]}, {"site": "O1", "mean": -1.52, "tensor": [[-1.72, 0, 0.99], [0, -1.22, 0], [0.39, 0, -1.64]]}, {"site": "O2", "mean": -1.58, "tensor": [[-1.53, -0.51, 0.39], [-0.68, -2.06, 0.47], [0.04, -0.04, -1.14]]}, {"site": "F", "mean": -1.15, "tensor": [[-1.2, 0.09, 0], [0.02, -1.1, 0.03], [0.04, 0.03, -1.16]]}]}, "ground_state": {"method": "r²SCAN", "program": "dft", "energy_above_hull_meV_per_atom": 0, "magnetic_order": "none"}, "run_times": {"this_property": ["HSE06 single point (32 atoms, 8 k-points): 20 s on 16 vCPUs (AMD EPYC).", "HSE06 DFPT permittivity and Born charges with their ground state (32 atoms, 8 k-points, further k-points of its own for the field's response): 90 s on 16 vCPUs (AMD EPYC).", "Together these used 29 vCPU-minutes."]}}